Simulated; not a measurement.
{"formula": "NaSrPuCl6", "space_group": "P-31c", "property": "band gap", "method": {"name": "HSE06, without phonons or spin–orbit coupling", "program": "dft", "known_error": "We have no test on such magnets, and in our tests on four magnetic dioxides of actinides HSE06 missed the measured gap by 0.3 eV on average."}, "notes": ["Spin–orbit coupling, which is left out, splits a partly filled f shell, and may change this gap markedly.", "The remaining notes are on the crystal's structure and ground state.", "A partly filled 5f shell has several states in r²SCAN, and a calculation can end in one that is up to 0.1 eV per atom above the lowest, with another gap and another ranking of the magnetic orders.", "r²SCAN puts the filled 5f levels of plutonium too high and the empty ones too low, so the real gap may be much wider than r²SCAN's, as it was by 1.5 to 2 eV in our tests of three dioxides.", "r²SCAN+rVV10 can choose the wrong magnetic order, or give one to a crystal that really has none."], "caution": "The crystal's structure or ground state is in some doubt; see the notes after the results.", "structure": {"cell": {"a": 6.99, "c": 12.406}, "sites": [["Na", "2c", "1/3", "2/3", 0.25], ["Sr", "2b", 0, 0, 0], ["Pu", "2d", "2/3", "1/3", 0.25], ["Cl", "12i", 0.0035, 0.348, 0.6282]], "relaxed_in": "r²SCAN+rVV10", "starting_structure": "a calculated one from the Alexandria database"}, "values": {"band_gap_eV": 3.7, "gap_type": "direct", "valence_top_at": "Γ", "conduction_bottom_at": "Γ", "least_direct_gap_eV": 3.7, "band_gap_with_spin_orbit_eV": null}, "ground_state": {"method": "r²SCAN+rVV10", "program": "dft", "energy_above_hull_meV_per_atom": 56, "band_gap_eV": 1.14, "band_gap_with_spin_orbit_eV": 0.98, "magnetic_order": "ferromagnetic", "kind_of_order_is_decided_in_this_method": false}, "notes_on_the_results": {"notes": ["Both edges belong to the majority spin.", "The conduction bands are as low at M, to within 0.01 eV.", "HSE06 with spin–orbit coupling isn't set up here for magnets. The change that the coupling makes in r²SCAN+rVV10 would leave a gap of 3.54 eV, but what it does to this partly filled shell there needn't hold in HSE06.", "The remaining notes are on the crystal's structure and ground state.", "The ground state's moments on plutonium are the spins alone, without the orbital moments that spin–orbit coupling brings. The real moments on plutonium, and their order, may be quite different, or they may vanish.", "The magnetic order is undecided, since the lowest states are too close to rank with confidence.", "A distortion to a lower symmetry strains the crystal by up to 0.6%, which is averaged out in the structure that is given."]}, "run_times": {"this_property": ["HSE06 single point with band energies (18 atoms, 18 k-points, bands at 4 k-points, spin-polarised): 13 min on 16 vCPUs (Intel Xeon).", "HSE06 single point with band energies (18 atoms, 18 k-points, bands at 4 k-points, spin-polarised): 5.2 min on 32 vCPUs (Intel Xeon).", "PBEsol+U single point, 2 runs (18 atoms, 9 k-points, spin-polarised): 27 to 59 s each on 4 vCPUs (Intel Xeon).", "PBEsol+U search for the lowest filling of the orbitals (18 atoms, 9 k-points, spin-polarised, light settings): 2.0 min on 4 vCPUs (Intel Xeon).", "Together these used 6.4 vCPU-hours."]}}